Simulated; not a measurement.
{"formula": "TlCuHfSe3", "space_group": "Cmcm", "property": "Bader charges", "method": {"name": "r²SCAN, with Bader's analysis of the density", "program": "our DFT code", "known_error": "In our tests on over 100 crystals, our DFT code's and VASP's mean charges of an element differed by 0.01 e in the median, and by about 0.3 e at most, in perchlorates, where our DFT code's match a calculation with all the electrons."}, "notes": ["A Bader charge is not an oxidation state: in a salt it's usually smaller, and in an alloy it also counts how the atoms share the space.", "Our own script averages the atoms' charges, and gives any maximum of the density on a bond between two like atoms of a non-metal or metalloid to those atoms.", "The values leave out spin–orbit coupling.", "The remaining notes are on the crystal's structure and ground state.", "r²SCAN puts Cu's and Ag's filled d levels too high, so such a compound's gap is typically 0.6 to 1.1 eV too narrow, and can close."], "values": {"mean_charges_e": {"Tl": 0.64, "Cu": 0.33, "Hf": 2.08, "Se": -1.02}, "mean_basin_volumes_Å3": {"Tl": 29.0, "Cu": 13.4, "Hf": 13.3, "Se": 29.2}}, "structure": {"cell": {"a": 3.848, "b": 14.698, "c": 10.142}, "sites": [["Tl", "4c", 0, 0.2516, 0.25], ["Cu", "4c", 0, 0.5375, 0.25], ["Hf", "4a", 0, 0, 0], ["Se", "4c", 0, 0.9355, 0.25], ["Se", "8f", 0, 0.3758, 0.549]], "relaxed_in": "r²SCAN", "starting_structure": "a calculated one from the Materials Project"}, "ground_state": {"method": "r²SCAN", "program": "our DFT code", "energy_above_hull_meV_per_atom": 0, "magnetic_order": "none"}, "run_times": {"this_property": ["Our DFT code, r²SCAN single point with Bader charges (12 atoms, 144 k-points): 46 s on 4 vCPUs (AMD EPYC)."]}}